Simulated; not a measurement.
{"formula": "Y6Bi2SbTe3", "space_group": "C2/m", "property": "surface energy and work function", "of": {"face": "(0 0 1)", "terminations": ["half a plane of Bi, with Y at 0.72 Å beneath it as cut", "half a plane of Bi, with Y at 0.79 Å beneath it as cut"]}, "method": {"name": "r²SCAN+rVV10 on a slab", "program": "dft", "known_error": "In our r²SCAN tests, work functions were 0.2 eV too low on average and up to 0.7 (37 faces of 16 crystals), and five elements' mean surface energies within 21% of measurement; compounds' are untested."}, "notes": ["The surface stress is rough: in our test on one face of a metal, it went from 0.8 to 1.9 N/m with the mesh and the thickness.", "The cut leaves half of one plane on each side, and a face that ends in a whole plane can have very different values.", "The cut breaks 9.6 Y–Te (3.11 to 3.16 Å) and 7.2 Y–Bi (3.09 to 3.10 Å) bonds per nm², for the two new faces together.", "The slab's two sides differ, so its energy and stress are their means, and any pair of numbers is in the order of the terminations.", "The slab is bare and stoichiometric. A learned potential (PET-OMat) chose its cut and starting positions, from which r²SCAN+rVV10 relaxed it, with its middle held. A reconstruction may have been missed, and no other thickness was tried.", "The values leave out spin–orbit coupling."], "values": {"mean_surface_energy_J_per_m2": 1.17, "work_function_eV": [3.62, 3.67], "mean_tensile_surface_stress_averaged_over_directions_N_per_m": 0.9, "outer_atoms_move_out_from_slab_middle_A": [{"Bi": 0.16}, {"Bi": 0.15}]}, "structure": {"cell": {"a": 19.094, "b": 4.386, "c": 8.767, "beta": 102.92}, "sites": [["Y", "4i", 0.163, 0, 0.0829], ["Y", "4i", 0.1671, 0, 0.5818], ["Y", "4i", 0.5001, 0, 0.2408], ["Bi", "4i", 0.3335, 0, 0.6665], ["Sb", "2a", 0, 0, 0], ["Te", "2c", 0, 0, 0.5], ["Te", "4i", 0.3321, 0, 0.1663]], "relaxed_in": "r²SCAN+rVV10", "starting_structure": "a calculated one from the Alexandria database", "slab": {"atoms": 48, "thickness_A": 17.1, "surface_cell": {"a": 8.77, "b": 9.8, "gamma": 77.1}}}, "ground_state": {"method": "r²SCAN+rVV10", "program": "dft", "energy_above_hull_meV_per_atom": 6, "magnetic_order": "none"}, "notes_on_the_results": {"notes": ["Another cut of this face gives 1.21 J/m², as the mean of its two sides.", "Another cut of this face gives 1.16 J/m², as the mean of its two sides.", "Another cut of this face gives 1.21 J/m²."]}, "run_times": {"this_property": ["The learned potential PET-OMat, first guess at the structure, which DFT may not use (12 atoms): 10 s on 4 vCPUs (AMD EPYC).", "The learned potential PET-OMat, screening and relaxations of candidate slabs, 3 runs (at most 112 atoms): from 38 s (1 face) to 3.4 min (17 faces) on 16 vCPUs (AMD EPYC), summing to 5.1 min.", "r²SCAN+rVV10 relaxation in a fixed cell, 6 runs (cell with vacuum): from 54 s (24 atoms, 45 k-points, 5 steps) to 7.2 min (48 atoms, 20 k-points, 7 steps) on 16 vCPUs, summing to 20 min.", "r²SCAN+rVV10 single point, 10 runs: from 54 s (24 atoms, 91 k-points, cell with vacuum) to 7.5 min (48 atoms, 42 k-points, cell with vacuum) on 16 vCPUs (Intel Xeon), summing to 29 min.", "Together these used 14 vCPU-hours.", "These runs were for 6 cuts of its faces together."]}}